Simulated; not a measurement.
{"formula": "Ca3AlN", "space_group": "Pm-3m", "property": "Bader charges", "method": {"name": "r²SCAN, with Bader's analysis of the density", "program": "our DFT code", "known_error": "In our tests on over 100 crystals, our DFT code's and VASP's mean charges of an element differed by 0.01 e in the median, and by about 0.3 e at most, in perchlorates, where our DFT code's match a calculation with all the electrons."}, "notes": ["A Bader charge is not an oxidation state: in a salt it's usually smaller, and in an alloy it also counts how the atoms share the space.", "Our own script averages the atoms' charges, and gives any maximum of the density on a bond between two like atoms of a non-metal or metalloid to those atoms.", "Electrons between the atoms, as in an electride, count as an atom's unless the density has a maximum there."], "structure": {"cell": {"a": 4.894}, "sites": [["Ca", "3c", 0, 0.5, 0.5], ["Al", "1a", 0, 0, 0], ["N", "1b", 0.5, 0.5, 0.5]], "relaxed_in": "r²SCAN", "starting_structure": "a calculated one from the Alexandria database"}, "values": {"mean_charges_e": {"Ca": 1.34, "Al": -1.97, "N": -2.05}, "mean_basin_volumes_Å3": {"Ca": 15.1, "Al": 51.2, "N": 20.9}}, "ground_state": {"method": "r²SCAN", "program": "our DFT code", "energy_above_hull_meV_per_atom": 78, "magnetic_order": "none"}, "run_times": {"this_property": ["Our DFT code, r²SCAN single point with Bader charges (5 atoms, 686 k-points, spin-polarised): 16 s on 4 vCPUs (AMD EPYC)."]}}